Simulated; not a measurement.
{"formula": "LaSeS", "space_group": "I4/mmm", "property": "plasma frequency and Fermi velocity", "method": {"name": "r²SCAN", "program": "The DFT code and BoltzTraP2 26.3.1", "known_error": "In our tests on 28 metals, its plasma frequencies missed the measured ones by 13% in the median and were mostly too high, most of all in the magnets Fe and FeSn, at 1.7 and 2.6 times the measured."}, "notes": ["BoltzTraP2 interpolated the bands from 2208 irreducible k-points. The sums over the Fermi surface are at 300 K, without spin–orbit coupling. The plasma frequency is Drude's, unscreened. All electrons are taken to have one mean free path λ, which isn't calculated. Correlations that make electrons heavier are left out."], "caution": "The crystal's structure or ground state is in some doubt; see the notes after the results.", "values": {"plasma_frequency_eV": 5.07, "rms_fermi_velocity_1e5_m_per_s": 12.2, "resistivity_times_mean_free_path_1e-16_ohm_m2": 24.1, "lowest_plasma_frequency_eV": 0.61, "highest_plasma_frequency_eV": 6.19, "resistivity_times_mean_free_path_along_best_axis_1e-16_ohm_m2": 16.3, "resistivity_times_mean_free_path_along_worst_axis_1e-16_ohm_m2": 542}, "structure": {"cell": {"a": 4.141, "c": 16.948}, "sites": [["La", "4e", 0, 0, 0.1429], ["Se", "4c", 0, 0.5, 0], ["S", "4e", 0, 0, 0.316]], "relaxed_in": "r²SCAN", "starting_structure": "a calculated one from the Alexandria database"}, "ground_state": {"method": "r²SCAN", "program": "dft", "energy_above_hull_meV_per_atom": 49, "magnetic_order": "none"}, "notes_on_the_results": {"notes": ["The plasma frequency is 6.19 eV in the ab plane and 0.61 along c, with a root mean square of 5.07. On their own k-mesh, these sums have 0.16 states per eV and atom at the Fermi level.", "The resistivity times λ is 16.3 × 10⁻¹⁶ Ω m² in the ab plane and 542 along c, with a harmonic mean of 24.1.", "The remaining notes are on the crystal's structure and ground state.", "The crystal lies 49 meV per atom above another structure of this formula, one from the Materials Project in space group P2_1/c."]}, "run_times": {"this_property": ["r²SCAN single point with band energies, 2 runs (6 atoms, 400 k-points): 12 s (bands at 157 k-points) and 18 s (bands at 60 k-points) on 4 vCPUs.", "r²SCAN single point with band energies, 7 runs (6 atoms, 400 k-points): from 6 s (bands at 335 k-points) to 28 s (bands at 918 k-points) on 16 vCPUs, summing to 1.8 min.", "BoltzTraP2, band interpolation and Boltzmann transport, 5 runs (6 atoms): from 4 s (2 bands, 60 irreducible k-points) to 38 s (3 bands, 2,208 irreducible k-points) on 4 vCPUs (AMD EPYC), summing to 63 s.", "Together these used 35 vCPU-minutes."]}}